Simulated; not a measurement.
{"formula": "KGdGe2O6", "space_group": "C2/c", "property": "electric field gradients and quadrupole couplings", "method": {"name": "r²SCAN", "program": "dft", "known_error": "In our tests on 74 crystals, none a known magnet or with a U, 83 quadrupole couplings lay typically 10% from the measured ones, but small ones can be far off, and in four salts with nearly degenerate d orbitals Fe's Mössbauer splittings were mostly 1.6 to 3 times too large."}, "notes": ["The gradients are for atoms at rest. Vzz is the tensor's principal value of largest size. A coupling is the size of eQVzz/h, for the isotope's tabulated quadrupole moment Q (Stone, IAEA, INDC(NDS)-0833, 2021). A site's number counts its element's sites in the structure's order.", "Spin–orbit coupling is left out, which can move the gradients at and beside Gd. In our tests it moved some heavy elements' by next to nothing, and Bi's in Bi₂Se₃ by over half.", "The gradient at Gd is less sure than the known error says: in our tests on three metals, Gd's was 0.4 to 1.6 times the measured one.", "The gradients are those of the magnetic state, whose order, uneven filling of the orbitals or slight distortion can give a site a gradient or an asymmetry that the structure's symmetry forbids. Where it makes a site's atoms differ, the largest is given. An NQR line leaves out the hyperfine field of that order, which would split it.", "The remaining notes are on the crystal's structure and ground state.", "The gap in r²SCAN is typically 20 to 30% too narrow, by our tests.", "r²SCAN can choose the wrong magnetic order, or give one to a crystal that really has none."], "structure": {"cell": {"a": 10.643, "b": 10.02, "c": 5.675, "beta": 103.46}, "sites": [["K", "4e", 0, 0.1777, 0.25], ["Gd", "4e", 0, 0.6123, 0.25], ["Ge", "8f", 0.2171, 0.0855, 0.7794], ["O", "8f", 0.1148, 0.4271, 0.142], ["O", "8f", 0.1541, 0.0166, 0.0188], ["O", "8f", 0.1486, 0.2401, 0.7117]], "relaxed_in": "r²SCAN", "starting_structure": "a calculated one from the Open Quantum Materials Database"}, "values": {"sites": {"K": {"Vzz_1e21_V_per_m2": 1.74, "asymmetry": 0.53, "Vzz_axis": "at 84° to its shortest bond (to O)", "isotope": "39K", "quadrupole_coupling_size_MHz": 2.54, "highest_NQR_line_MHz": 1.33}, "Gd": {"Vzz_1e21_V_per_m2": 14.6, "asymmetry": 0.15, "isotope": "155Gd", "quadrupole_coupling_size_MHz": 448, "highest_NQR_line_MHz": 225}, "Ge": {"Vzz_1e21_V_per_m2": -9.19, "asymmetry": 0.18, "isotope": "73Ge", "quadrupole_coupling_size_MHz": 43.5, "highest_NQR_line_MHz": 7.24}, "O1": {"Vzz_1e21_V_per_m2": 9.22, "asymmetry": 0.08, "isotope": "17O", "quadrupole_coupling_size_MHz": 5.71, "highest_NQR_line_MHz": 1.71}, "O2": {"Vzz_1e21_V_per_m2": 12.2, "asymmetry": 0.41, "isotope": "17O", "quadrupole_coupling_size_MHz": 7.58, "highest_NQR_line_MHz": 2.2}, "O3": {"Vzz_1e21_V_per_m2": 9.73, "asymmetry": 0.04, "isotope": "17O", "quadrupole_coupling_size_MHz": 6.02, "highest_NQR_line_MHz": 1.81}}}, "ground_state": {"method": "r²SCAN", "program": "dft", "energy_above_hull_meV_per_atom": 4, "magnetic_order": "antiferromagnetic"}, "run_times": {"this_property": ["r²SCAN single point with electric field gradients (20 atoms, 144 k-points, spin-polarised): 64 s on 16 vCPUs (Intel Xeon)."]}}